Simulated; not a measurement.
{"formula": "ScSeO4", "space_group": "Pc", "property": "orbital make-up of the electronic states", "method": {"name": "r²SCAN, with Löwdin's projections of the states", "program": "our DFT code", "known_error": "In our tests on 61 crystals, our DFT code and VASP agreed within 0.05 eV on a centre and 1 point on a share nine times in ten, but another choice of orbitals often changes a share by 10 to 60% of itself, and typically moves a centre by 0.1 eV, or by 0.3 for an early metal's d and 0.7 for a metal's p."}, "notes": ["Our DFT code projects the states on free atoms' orbitals, made orthogonal by Löwdin's method, and our own script averages over energy, so counts and shares are approximate.", "A shell's centre is the mean energy of the middle 80% of its filled states, over all its element's atoms, and its marks are the means around their 10% and 90% points. Its count includes its share of the bonds, so a formally empty shell has one too.", "What a shell has below the lowest energy that is counted, as in the 2s bands of N, O and F, is left out, so its count can be short.", "Energies are from the valence-band top, and states are counted down to −12 eV. A shell may have gaps between its marks, so its centre is a mean and needn't be a level. Weight in a distant band can pull a mark far out, and the centre too.", "The shares of the highest filled and the lowest empty state are means over any states that are degenerate with them. Those within 0.3 eV can differ, since a flatter band nearby can outweigh that state.", "The rest of the states lies in shells that aren't named, such as most elements' outer s, or in no orbital, as between the atoms. At the lowest empty state it is so large that the named shells are a poor description. Most metals' empty p shells aren't projected on, so their neighbours' counts and shares take in part of that weight.", "The d shell of Sc is wide enough to take in part of the neighbours' states, so its weight in the filled states can be too high.", "These states are calculated without spin–orbit coupling, which would split Se 4p.", "The remaining notes are on the crystal's structure and ground state.", "The gap in r²SCAN is typically 20 to 30% too narrow, by our tests."], "structure": {"cell": {"a": 5.208, "b": 9.926, "c": 7.445, "beta": 118.58}, "sites": [["Sc", "2a", 0, 0.1622, 0], ["Sc", "2a", 0.3485, 0.3279, 0.7593], ["Se", "2a", 0.4859, 0.0722, 0.5124], ["Se", "2a", 0.8479, 0.4141, 0.2664], ["O", "2a", -0.0009, 0.307, 0.4549], ["O", "2a", 0.0689, 0.4608, 0.8045], ["O", "2a", 0.246, 0.1877, 0.8805], ["O", "2a", 0.3445, 0.1587, 0.2919], ["O", "2a", 0.532, 0.4692, 0.229], ["O", "2a", 0.6233, 0.2039, 0.6926], ["O", "2a", 0.789, 0.333, 0.0521], ["O", "2a", 0.7976, 0.0096, 0.5273]], "relaxed_in": "r²SCAN", "starting_structure": "a calculated one from the Alexandria database"}, "values": {"filled_shells": {"Sc 3d": {"electrons_per_atom": 1.2, "centre_eV": -2.82, "lower_mark_eV": -6.7, "upper_mark_eV": -0.8}, "Se 4p": {"electrons_per_atom": 1.7, "centre_eV": -5.67, "lower_mark_eV": -7.0, "upper_mark_eV": -2.5}, "O 2p": {"electrons_per_atom": 4.9, "centre_eV": -2.88, "lower_mark_eV": -6.6, "upper_mark_eV": -0.9}}, "shares_within_0.3_eV_of_the_valence_band_top_percent": {"O 2p": 78, "Se 4p": 7, "Sc 3d": 4, "the rest": 10}, "shares_within_0.3_eV_of_the_conduction_band_bottom_percent": {"Sc 3d": 35, "O 2p": 27, "Se 4p": 4, "the rest": 34}, "shares_of_the_highest_filled_state_percent": {"O 2p": 77, "Se 4p": 8, "Sc 3d": 4, "the rest": 11}, "shares_of_the_lowest_empty_state_percent": {"O 2p": 26, "Sc 3d": 18, "Se 4p": 5, "the rest": 51}}, "ground_state": {"method": "r²SCAN", "program": "our DFT code", "energy_above_hull_meV_per_atom": 109, "magnetic_order": "none"}, "run_times": {"this_property": ["Our DFT code, r²SCAN single point with density of states (24 atoms, 60 k-points, 594-point k-mesh for the density of states): 90 s on 16 vCPUs (AMD EPYC)."]}}